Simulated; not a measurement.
{"formula": "Cs2CrI6", "space_group": "Fm-3m", "property": "electric field gradients and quadrupole couplings", "method": {"name": "r²SCAN+U+rVV10 (U = 1 eV on Cr)", "program": "dft", "known_error": "In our tests on 74 crystals, none a known magnet or with a U, 83 quadrupole couplings lay typically 10% from the measured ones, but small ones can be far off, and in four salts with nearly degenerate d orbitals Fe's Mössbauer splittings were mostly 1.6 to 3 times too large."}, "notes": ["The gradients are for atoms at rest. Vzz is the tensor's principal value of largest size. A coupling is the size of eQVzz/h, for the isotope's tabulated quadrupole moment Q (Stone, IAEA, INDC(NDS)-0833, 2021).", "Spin–orbit coupling is left out, which can move the gradients at and beside I. In our tests it moved some heavy elements' by next to nothing, and Bi's in Bi₂Se₃ by over half.", "The gradients are those of the magnetic state, whose order, uneven filling of the orbitals or slight distortion can give a site a gradient or an asymmetry that the structure's symmetry forbids. Where it makes a site's atoms differ, the largest is given. An NQR line leaves out the hyperfine field of that order, which would split it.", "The remaining notes are on the crystal's structure and ground state.", "r²SCAN+U+rVV10 can choose the wrong magnetic order, or give one to a crystal that really has none."], "caution": "Some of these results are doubtful; see the notes after them.", "structure": {"cell": {"a": 11.314}, "sites": [["Cs", "8c", 0.25, 0.25, 0.25], ["Cr", "4a", 0, 0, 0], ["I", "24e", 0.2423, 0, 0]], "relaxed_in": "r²SCAN+U+rVV10 (U = 1 eV on Cr)", "starting_structure": "a calculated one from the Alexandria database"}, "values": {"sites": {"Cs": {"Vzz_1e21_V_per_m2": 0.0}, "Cr": {"Vzz_1e21_V_per_m2": -0.03}, "I": {"Vzz_1e21_V_per_m2": 24.0, "asymmetry": 0.0, "Vzz_axis": "along ⟨100⟩ (towards a neighbouring Cr)", "isotope": "127I", "quadrupole_coupling_size_MHz": 400, "highest_NQR_line_MHz": 120}}}, "ground_state": {"method": "r²SCAN+U+rVV10", "program": "dft", "energy_above_hull_meV_per_atom": 43, "magnetic_order": "antiferromagnetic"}, "notes_on_the_results": {"notes": ["Among the atoms of I, Vzz lies along 3 different directions.", "By Löwdin's projections, I's p orbital along the axis of Vzz holds 1.66 electrons, and the two across it 1.78 each on average. These counts move charge from anions to cations, so they compare only between sites with like neighbours, and to about 0.03 electron. In our tests an imbalance of under 0.2 electron followed the gradient poorly.", "At Cr, a coarser mesh of k-points may change the gradient by up to a quarter, or by 0.04 × 10²¹ V/m² where it is small.", "At Cr the asymmetry comes out as 0.00, and 53Cr's coupling and highest NQR line as 0.093 and 0.047 MHz. Only Vzz is given as a value, and it shows only that the gradient is near zero, since in a metal so small a one may be mostly the k-mesh's noise.", "The remaining notes are on the crystal's structure and ground state.", "The electrons with a U may settle in several states, and this is the lowest that a search found in this cell.", "The crystal comes out as a metal with its U, which suits insulators: a U favours moments, and an order of charges or orbitals that would open a gap can be missed."]}, "run_times": {"this_property": ["r²SCAN+U+rVV10 single point with electric field gradients, 2 runs (18 atoms, spin-polarised): 21 s (108 k-points) and 1.9 min (256 k-points) on 16 vCPUs.", "r²SCAN+U+rVV10 single point (18 atoms, 108 k-points, spin-polarised): 31 s on 16 vCPUs (AMD EPYC).", "Together these used 44 vCPU-minutes."]}}